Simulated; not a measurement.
{"series": "Capture at the levels of F_O–S_O in β-Ga₂O₃", "what_changes": "the charge", "about": "These values are gathered from the members' own records, and the series may have further members that aren't given here. A pair of members is compared in the methods that have both. The methods disagree on it if two put it in opposite orders, each by more than any stated margin, and it's otherwise too close to tell if one is within that margin. Signs are counted likewise. A percentage is null where the mean size is within the margin. Agreement between methods doesn't show that they're right.", "quantities": [{"quantity": "the level above the valence band, in eV", "methods_and_checks": ["DFT, in supercells of 120 to 224 sites, with the screened hybrid HSE06, r²SCAN with 1/ε∞ of exact exchange (DD-r²SCAN), the middle-range hybrid HISS and plain r²SCAN. Each has its own band edges and its own curves, along the line between the two charges' minima. A small v is a vacancy. HSE06's levels passed their lab check, missing 55 measured ones, mostly in Si, Ge and GaN, by 0.13 eV on average (10% of the gap), while HISS's and r²SCAN's failed it. HSE06's differences within a host missed by 0.14 eV, nearly their own mean size, its only three in oxides were about 0.4 eV too shallow, and no gate oxide or silicon nitride was checked."], "members": [{"member": "(+3/+2)", "note": "It lies on site 1 of O's 3 kinds (3 Ga at a mean 1.91 Å in the crystal) and site 1 of O's 3 kinds (3 Ga at a mean 1.91 Å in the crystal). +2 is never the stable charge. Its own record has further notes.", "HSE06": 1.83, "DD-r²SCAN": 2.42, "r²SCAN": 0.66}, {"member": "(+2/+1)", "note": "It lies on site 1 of O's 3 kinds (3 Ga at a mean 1.91 Å in the crystal) and site 1 of O's 3 kinds (3 Ga at a mean 1.91 Å in the crystal). +2 is never the stable charge. Its own record has further notes.", "HSE06": 0.74, "DD-r²SCAN": 1.39, "r²SCAN": 0.06}], "agreement": {"margin": 0.03, "all methods": {"on_each_member's_sign": {"disagree": 0}, "on_each_pair's_order": {"disagree": 0}}, "DD-r²SCAN against HSE06": {"on_each_member's_sign": {"disagree": 0}, "on_each_pair's_order": {"disagree": 0}, "mean_difference": 0.62, "mean_absolute_difference_as_percent_of_the_mean_size": 48.2, "mean_absolute_difference_in_changes_between_members_as_percent_of_their_mean_size": 5.5}, "r²SCAN against HSE06": {"on_each_member's_sign": {"disagree": 0}, "on_each_pair's_order": {"disagree": 0}, "mean_difference": -0.925, "mean_absolute_difference_as_percent_of_the_mean_size": 72.0, "mean_absolute_difference_in_changes_between_members_as_percent_of_their_mean_size": 45.0}}}, {"quantity": "the mean of the two charges' relaxation energies, in eV", "methods_and_checks": ["DFT, in supercells of 120 to 224 sites, with the screened hybrid HSE06, r²SCAN with 1/ε∞ of exact exchange (DD-r²SCAN), the middle-range hybrid HISS and plain r²SCAN. Each has its own band edges and its own curves, along the line between the two charges' minima. A small v is a vacancy. These missed their lab check: 20 in HSE06, mostly in GaN, were too large by 0.17 eV on average (53% of their mean), as an offset and not a factor, though changes within a host were good to 28%."], "members": [{"member": "(+3/+2)", "note": "It lies on site 1 of O's 3 kinds (3 Ga at a mean 1.91 Å in the crystal) and site 1 of O's 3 kinds (3 Ga at a mean 1.91 Å in the crystal). +2 is never the stable charge. Its own record has further notes. HSE06's, DD-r²SCAN's and r²SCAN's rest on an extended curve. In r²SCAN the relaxation energy of F_O–S_O(+3) is from a calculated point that the curves leave out, where the carrier has partly spread.", "HSE06": 2.62, "DD-r²SCAN": 3.01}, {"member": "(+2/+1)", "note": "It lies on site 1 of O's 3 kinds (3 Ga at a mean 1.91 Å in the crystal) and site 1 of O's 3 kinds (3 Ga at a mean 1.91 Å in the crystal). +2 is never the stable charge. Its own record has further notes. r²SCAN's rests on an extended curve.", "HSE06": 1.09, "DD-r²SCAN": 1.08, "r²SCAN": 0.81}]}, {"quantity": "the classical barrier to capturing an electron, in eV, where the level is in the gap and the curves give one under 2.5", "methods_and_checks": ["DFT, in supercells of 120 to 224 sites, with the screened hybrid HSE06, r²SCAN with 1/ε∞ of exact exchange (DD-r²SCAN), the middle-range hybrid HISS and plain r²SCAN. Each has its own band edges and its own curves, along the line between the two charges' minima. A small v is a vacancy. These missed their lab check: half of 16 in HSE06 were 0.12 to 2.3 eV where the measured activation energy is under 0.09, so a high one doesn't show that the real capture is slow."], "members": [{"member": "(+3/+2)", "note": "It lies on site 1 of O's 3 kinds (3 Ga at a mean 1.91 Å in the crystal) and site 1 of O's 3 kinds (3 Ga at a mean 1.91 Å in the crystal). +2 is never the stable charge. Its own record has further notes. HSE06's, DD-r²SCAN's and r²SCAN's rest on an extended curve.", "HSE06": 0.01, "DD-r²SCAN": 0.01, "r²SCAN": 0.01}, {"member": "(+2/+1)", "note": "It lies on site 1 of O's 3 kinds (3 Ga at a mean 1.91 Å in the crystal) and site 1 of O's 3 kinds (3 Ga at a mean 1.91 Å in the crystal). +2 is never the stable charge. Its own record has further notes."}]}, {"quantity": "the classical barrier to capturing a hole, in eV, where the level is in the gap and the curves give one under 2.5", "methods_and_checks": ["DFT, in supercells of 120 to 224 sites, with the screened hybrid HSE06, r²SCAN with 1/ε∞ of exact exchange (DD-r²SCAN), the middle-range hybrid HISS and plain r²SCAN. Each has its own band edges and its own curves, along the line between the two charges' minima. A small v is a vacancy. These missed their lab check: half of 16 in HSE06 were 0.12 to 2.3 eV where the measured activation energy is under 0.09, so a high one doesn't show that the real capture is slow."], "members": [{"member": "(+3/+2)", "note": "It lies on site 1 of O's 3 kinds (3 Ga at a mean 1.91 Å in the crystal) and site 1 of O's 3 kinds (3 Ga at a mean 1.91 Å in the crystal). +2 is never the stable charge. Its own record has further notes."}, {"member": "(+2/+1)", "note": "It lies on site 1 of O's 3 kinds (3 Ga at a mean 1.91 Å in the crystal) and site 1 of O's 3 kinds (3 Ga at a mean 1.91 Å in the crystal). +2 is never the stable charge. Its own record has further notes. r²SCAN's rests on an extended curve.", "HSE06": 0.01, "DD-r²SCAN": 0.04}]}]}